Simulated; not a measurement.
{"material": "amorphous SiO₂/largely crystalline HfO₂ with an oxide layer of 50% Be and 50% Ra", "family": "dipole layers between amorphous silica and largely crystalline hafnia", "design": {"dopant": "Ra", "codopant": "Be", "share": 50}, "added_cations_1e14_per_cm2": {"Be": 3.63, "Ra": 3.63}, "method": "Learned potentials made this structure. NEP89 quenched the two films, and PET-MAD relaxed them, and then, with every mass set to 25 u, melted the middle of the stack at 5000 K, held it at 3200 K for 4.5 ps, cooled it to 1400 K in 9 ps and then to 100 K, and relaxed it. r²SCAN at 500 eV (PAW, Γ point, dipole correction) then relaxed it for up to 12 steps, towards 0.12 eV/Å. Atoms tagged 0 stayed where the potentials put them, and those tagged 2 moved as one body. The undoped stacks' and crystalline oxides' values were calculated beforehand in the DFT code, with the same PAW files. A threshold shift is the vacuum step of a blank, which is the same stack with a layer of HfO₂, less this stack's.", "check_against_measurements": "This method missed its check: for six elements, differences between mean shifts were 0.32 V off, where 0.25 was allowed and predicting no change gives 0.44. That supports a large change's direction, and not its size. The other quantities are unchecked. No measured shift was compared for Be. No measured shift was compared for Ra.", "limits": "There is no silicon channel, gate metal or fixed charge, and the layer was put at the interface by hand. The potentials have no explicit long-range electrostatics. PET-MAD's energies favour large dipoles more than r²SCAN's do, so it probably exaggerates differences between layers. The slab's free faces can set its gap. The melt's height is fixed by an assumed volume for each oxide, which the added thickness mostly repeats.", "note": "This is one small glass. Its step scatters from glass to glass by 0.6 to 1.2 V, depending on the layer, so only the mean of many is a prediction. A state's shares are as the DFT code divides it among the atoms, and another division would give other shares.", "zero_of_the_shifts": "The blank only adds HfO₂ to HfO₂, which should shift nothing, yet its vacuum step lies 0.26 ± 0.05 V from that of the stack with no layer, for an unknown cause. So the zero of these shifts is unsure by about that much, and those from the blank were mostly more negative than the measured ones.", "threshold_shift_of_all_cells_V": {"mean": -0.628, "standard_error": 0.077, "cells": 128, "mean_from_the_stack_with_no_layer": -0.363}, "r2SCAN": {"vacuum_step_hafnia_less_silica_eV": -1.06, "slab_gap_eV": 4.011, "highest_filled_state_shares": {"Si": 0.03, "O": 0.95, "Hf": 0.01, "Be": 0.0, "Ra": 0.01}, "lowest_empty_state_shares": {"Si": 0.03, "O": 0.54, "Hf": 0.28, "Be": 0.02, "Ra": 0.13}, "threshold_shift_V": -0.872, "largest_force_left_eV_per_angstrom": 0.198, "dopants": {"Be": {"effective_coordination_number": 3.11, "oxygen_bond_angstrom": 1.583, "share_of_its_oxygens_on_Si": 0.27, "share_of_its_oxygens_on_Hf": 0.64}, "Ra": {"effective_coordination_number": 4.76, "oxygen_bond_angstrom": 2.76, "share_of_its_oxygens_on_Si": 0.44, "share_of_its_oxygens_on_Hf": 0.61}}, "Si_O_Si_bridges": 44, "oxygens_on_one_Si": 8, "O_O_bonds": 0}, "structure_from_the_learned_potentials": {"cell_angstrom": [10.5, 10.5, 29.0], "elements": "Si O O O O Si Si O O O Si O Si O O Si Si O Si Si O O O O O O O Si O O Si O O O O O O O Si O Si Si O O Si O Si O O O O Si O O O O Si O O O Si O O Si O O Si O O Si Si Si O Hf Hf O O O O O O O O Hf O Hf O O O O O Hf O Hf O Hf O O O O O Hf Hf O O Hf Hf O O O O O Hf Hf O O O O Hf Hf O O O O Hf Hf O O O O Hf Hf O O Hf Hf O Hf Hf O O O Hf O Be Ra O O O O Be O Be O O O Ra Ra Be Ra", "tags": "0000010110110111001010101011001011000011011001010110110111100001101001002212221211111122212121211221211122121112221111221221121112222221122122111111111111111111", "positions_angstrom": [[2.89, 8.423, 5.857], [7.888, 6.806, 6.205], [8.286, 2.009, 7.183], [9.665, 8.575, 5.709], [4.387, 8.602, 5.282], [3.556, 1.67, 15.431], [6.776, 9.222, 8.738], [4.232, 3.703, 9.649], [0.787, 4.743, 12.888], [8.072, 8.752, 7.874], [0.78, 0.361, 12.586], [0.092, 5.798, 10.496], [1.938, 3.24, 6.924], [7.254, 0.102, 9.47], [9.139, 3.333, 12.952], [9.024, 5.836, 10.018], [1.843, 8.073, 8.398], [3.144, 2.26, 6.444], [0.21, 3.28, 13.495], [1.388, 6.0, 6.399], [5.728, 1.987, 10.61], [4.971, 0.527, 5.692], [1.951, 9.699, 12.346], [1.742, 9.541, 5.5], [8.237, 4.543, 10.767], [8.966, 5.626, 8.393], [8.453, 7.169, 10.653], [8.83, 3.154, 11.351], [0.643, 9.047, 7.857], [0.4, 2.81, 6.62], [0.494, 1.633, 10.109], [2.182, 4.626, 6.161], [6.205, 10.231, 11.851], [1.04, 1.962, 12.979], [7.006, 9.18, 5.447], [5.868, 2.868, 6.136], [1.496, 6.551, 7.93], [10.315, 5.756, 6.101], [2.551, 8.408, 11.544], [6.06, 8.378, 9.934], [8.16, 8.385, 6.28], [6.827, 0.842, 10.836], [8.069, 1.736, 11.346], [10.125, 0.452, 6.229], [8.85, 5.644, 6.77], [2.095, 1.961, 10.353], [0.329, 9.528, 6.319], [2.164, 8.335, 9.962], [4.987, 1.571, 8.195], [10.248, 2.994, 10.602], [1.943, 6.976, 12.136], [9.874, 1.693, 7.201], [0.124, 0.412, 11.096], [6.723, 7.814, 12.496], [2.157, 7.042, 5.422], [4.167, 8.429, 11.798], [5.763, 8.656, 11.516], [2.384, 4.649, 10.934], [10.357, 10.386, 13.801], [5.635, 9.435, 7.612], [4.702, 1.822, 6.603], [6.578, 3.609, 8.498], [3.113, 8.473, 7.474], [1.254, 5.593, 11.561], [2.141, 1.737, 16.349], [1.97, 3.516, 8.509], [2.679, 3.44, 9.924], [10.328, 1.296, 8.686], [8.047, 4.34, 6.306], [5.422, 2.736, 9.23], [7.188, 3.207, 7.028], [5.518, 9.542, 5.998], [3.534, 2.012, 21.891], [0.033, 0.542, 23.284], [1.632, 10.11, 16.175], [7.029, 2.011, 21.895], [5.278, 4.499, 23.661], [5.284, 6.94, 23.712], [5.304, 3.383, 20.027], [5.285, 9.749, 23.657], [1.707, 5.834, 19.531], [5.511, 6.075, 15.394], [8.73, 8.635, 20.028], [3.558, 10.137, 19.657], [2.825, 9.267, 17.558], [10.463, 4.569, 19.599], [0.03, 4.54, 21.704], [0.028, 7.263, 21.898], [0.038, 9.791, 21.7], [9.029, 0.679, 19.635], [1.786, 9.746, 23.655], [5.358, 5.468, 17.174], [3.531, 4.54, 21.705], [3.538, 4.83, 19.664], [0.031, 2.014, 21.898], [7.122, 4.82, 19.656], [1.904, 8.609, 20.034], [3.531, 7.261, 21.901], [8.779, 4.499, 23.659], [8.925, 5.882, 19.238], [7.036, 7.259, 21.892], [1.638, 2.002, 18.402], [1.98, 7.431, 18.324], [1.238, 6.526, 16.743], [1.785, 1.688, 23.707], [3.534, 0.542, 23.282], [5.327, 2.199, 18.321], [8.777, 6.944, 23.718], [3.951, 6.701, 18.155], [3.512, 1.342, 18.485], [8.71, 3.525, 20.075], [3.537, 9.786, 21.7], [7.032, 5.793, 23.288], [8.78, 3.129, 22.186], [5.077, 8.587, 19.89], [3.235, 0.065, 14.972], [6.605, 6.674, 18.26], [0.514, 8.623, 15.358], [7.03, 0.544, 23.286], [8.781, 8.379, 22.183], [7.015, 1.269, 18.053], [1.779, 4.496, 23.66], [8.785, 9.752, 23.651], [7.371, 9.216, 17.81], [7.24, 10.318, 19.53], [1.781, 8.377, 22.183], [0.03, 8.337, 18.101], [1.628, 0.616, 19.876], [3.941, 4.05, 17.789], [5.279, 1.692, 23.714], [5.28, 3.131, 22.186], [5.284, 8.377, 22.184], [1.775, 6.938, 23.713], [7.032, 9.789, 21.703], [0.027, 5.792, 23.289], [8.509, 7.614, 18.181], [1.897, 3.37, 20.005], [1.782, 3.13, 22.184], [3.528, 5.791, 23.291], [0.2, 3.427, 18.015], [8.779, 1.692, 23.713], [7.032, 4.537, 21.704], [0.008, 9.899, 19.562], [5.272, 5.848, 20.066], [0.055, 7.464, 16.337], [2.555, 5.065, 14.991], [9.027, 7.053, 16.338], [3.598, 2.866, 14.427], [6.671, 4.024, 17.782], [0.402, 0.449, 17.604], [8.278, 7.804, 12.032], [9.249, 7.923, 13.227], [5.237, 7.198, 19.25], [0.142, 3.541, 15.045], [4.955, 1.527, 16.289], [5.367, 0.631, 19.808], [8.932, 2.087, 16.605], [8.031, 5.862, 14.294], [10.11, 8.867, 14.058], [5.562, 9.358, 15.785]]}, "structure_after_r2SCAN": {"cell_angstrom": [10.5, 10.5, 29.0], "elements": "Si O O O O Si Si O O O Si O Si O O Si Si O Si Si O O O O O O O Si O O Si O O O O O O O Si O Si Si O O Si O Si O O O O Si O O O O Si O O O Si O O Si O O Si O O Si Si Si O Hf Hf O O O O O O O O Hf O Hf O O O O O Hf O Hf O Hf O O O O O Hf Hf O O Hf Hf O O O O O Hf Hf O O O O Hf Hf O O O O Hf Hf O O O O Hf Hf O O Hf Hf O Hf Hf O O O Hf O Be Ra O O O O Be O Be O O O Ra Ra Be Ra", "tags": "0000010110110111001010101011001011000011011001010110110111100001101001002212221211111122212121211221211122121112221111221221121112222221122122111111111111111111", "positions_angstrom": [[2.89, 8.423, 5.857], [7.888, 6.806, 6.205], [8.286, 2.009, 7.183], [9.665, 8.575, 5.709], [4.387, 8.602, 5.282], [4.223, 0.589, 15.189], [6.776, 9.222, 8.738], [4.242, 3.669, 9.618], [0.849, 4.524, 12.95], [8.072, 8.752, 7.874], [0.825, 0.108, 12.56], [0.143, 5.584, 10.511], [1.938, 3.24, 6.924], [7.206, 0.12, 9.425], [9.247, 3.065, 12.939], [9.068, 5.687, 10.048], [1.843, 8.073, 8.398], [3.144, 2.26, 6.444], [0.308, 3.015, 13.488], [1.388, 6.0, 6.399], [5.785, 2.003, 10.627], [4.971, 0.527, 5.692], [2.031, 9.497, 12.37], [1.742, 9.541, 5.5], [8.33, 4.328, 10.73], [8.966, 5.626, 8.393], [8.504, 6.952, 10.811], [8.926, 2.954, 11.337], [0.643, 9.047, 7.857], [0.4, 2.81, 6.62], [0.581, 1.462, 10.095], [2.182, 4.626, 6.161], [6.152, 10.152, 11.777], [1.131, 1.705, 12.93], [7.006, 9.18, 5.447], [5.868, 2.868, 6.136], [1.496, 6.551, 7.93], [10.315, 5.756, 6.101], [2.59, 8.224, 11.523], [6.167, 8.291, 9.914], [8.16, 8.385, 6.28], [6.81, 0.785, 10.836], [8.125, 1.566, 11.334], [10.125, 0.452, 6.229], [8.85, 5.644, 6.77], [2.19, 1.793, 10.224], [0.329, 9.528, 6.319], [2.139, 8.279, 9.957], [4.987, 1.571, 8.195], [10.379, 2.808, 10.668], [1.962, 6.801, 12.083], [9.874, 1.693, 7.201], [0.238, 0.198, 11.031], [6.707, 7.761, 12.532], [2.157, 7.042, 5.422], [4.202, 8.226, 11.665], [5.785, 8.557, 11.487], [2.421, 4.418, 11.025], [10.354, 10.057, 13.701], [5.635, 9.435, 7.612], [4.702, 1.822, 6.603], [6.578, 3.609, 8.498], [3.113, 8.473, 7.474], [1.284, 5.386, 11.615], [2.838, 0.591, 16.16], [1.97, 3.516, 8.509], [2.708, 3.32, 9.898], [10.328, 1.296, 8.686], [8.047, 4.34, 6.306], [5.451, 2.718, 9.238], [7.188, 3.207, 7.028], [5.518, 9.542, 5.998], [4.322, 0.826, 21.722], [0.821, -0.644, 23.115], [2.492, 8.957, 16.102], [7.817, 0.826, 21.726], [6.066, 3.313, 23.492], [6.072, 5.754, 23.543], [6.114, 2.197, 19.858], [6.073, 8.563, 23.488], [2.398, 4.675, 19.144], [5.949, 4.734, 15.243], [9.52, 7.445, 19.857], [4.353, 8.991, 19.486], [3.715, 8.197, 17.574], [11.221, 3.389, 19.435], [0.818, 3.354, 21.535], [0.816, 6.077, 21.73], [0.826, 8.605, 21.531], [9.731, -0.514, 19.384], [2.574, 8.56, 23.486], [6.034, 4.256, 17.052], [4.318, 3.354, 21.536], [4.26, 3.732, 19.509], [0.819, 0.828, 21.729], [7.864, 3.619, 19.471], [2.697, 7.427, 19.876], [4.319, 6.075, 21.732], [9.567, 3.313, 23.49], [9.7, 4.667, 19.03], [7.824, 6.073, 21.724], [2.464, 0.869, 18.276], [2.773, 6.386, 18.1], [2.292, 6.231, 16.151], [2.573, 0.502, 23.538], [4.322, -0.644, 23.113], [6.121, 1.028, 18.117], [9.565, 5.758, 23.55], [4.7, 5.522, 18.083], [4.312, 0.183, 18.291], [9.48, 2.336, 19.908], [4.325, 8.6, 21.531], [7.82, 4.607, 23.119], [9.568, 1.943, 22.017], [5.926, 7.404, 19.756], [4.042, -1.063, 14.862], [7.404, 5.407, 18.056], [0.853, 8.145, 15.166], [7.818, -0.642, 23.118], [9.569, 7.193, 22.014], [7.668, -0.095, 17.65], [2.567, 3.31, 23.491], [9.573, 8.566, 23.483], [8.065, 7.897, 17.64], [7.966, 9.063, 19.291], [2.569, 7.191, 22.014], [0.822, 7.246, 17.97], [2.443, -0.516, 19.778], [4.612, 2.885, 17.684], [6.067, 0.506, 23.545], [6.068, 1.946, 22.017], [6.072, 7.191, 22.016], [2.563, 5.752, 23.544], [7.82, 8.603, 21.534], [0.814, 4.606, 23.12], [9.323, 6.415, 18.015], [2.678, 2.245, 19.88], [2.57, 1.944, 22.015], [4.316, 4.605, 23.122], [1.028, 2.272, 17.867], [9.567, 0.506, 23.544], [7.82, 3.351, 21.536], [0.78, 8.788, 19.405], [6.06, 4.669, 19.911], [0.792, 6.764, 16.008], [3.208, 3.984, 14.706], [9.925, 6.04, 16.163], [4.102, 1.695, 14.089], [7.384, 2.783, 17.612], [1.274, -0.678, 17.538], [8.247, 7.58, 12.194], [9.17, 7.688, 13.429], [6.035, 6.018, 19.08], [0.297, 3.109, 15.047], [5.626, 0.672, 16.038], [6.167, -0.522, 19.642], [9.76, 1.007, 16.474], [8.426, 5.256, 14.28], [10.286, 8.524, 14.05], [6.702, 8.789, 15.469]]}, "run_times": ["melt and quench of 2 cells with the learned potential PET-MAD, 64 runs (160 atoms): 2,158 to 6,108 s each on 4 vCPUs (AMD EPYC, Intel Xeon).", "r²SCAN relaxation, 128 runs (160 atoms): 242 to 1,417 s each on 16 vCPUs (AMD EPYC, Intel Xeon).", "HSE06 single point, 4 runs (160 atoms): 644 to 973 s each on 16 vCPUs (AMD EPYC, Intel Xeon)."]}